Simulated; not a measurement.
{"formula": "Ag2Au7Al2", "space_group": "Imm2", "property": "orbital make-up of the electronic states", "method": {"name": "r²SCAN, with Löwdin's projections of the states", "program": "our DFT code", "known_error": "In our tests on 61 crystals, our DFT code and VASP agreed within 0.05 eV on a centre and 1 point on a share nine times in ten, but another choice of orbitals often changes a share by 10 to 60% of itself, and typically moves a centre by 0.1 eV, or by 0.3 for an early metal's d and 0.7 for a metal's p."}, "notes": ["Our DFT code projects the states on free atoms' orbitals, made orthogonal by Löwdin's method, and our own script averages over energy, so counts and shares are approximate.", "A shell's centre is the mean energy of the middle 80% of its filled states, over all its element's atoms, and its marks are the means around their 10% and 90% points. Its count includes its share of the bonds, so a formally empty shell has one too.", "Energies are from the Fermi level, and states are counted down to −12 eV, or −17 for Al 3p. A shell may have gaps between its marks, so its centre is a mean and needn't be a level. Weight in a distant band can pull a mark far out, and the centre too.", "Densities of states are of both spins, and are converged to about 5%, except beside narrow peaks and in dips. Those at the Fermi level are averaged over about 0.1 eV, so beside a steep edge they take in its tail.", "These states are calculated without spin–orbit coupling, which would split Au 5d."], "caution": "Some of these results are doubtful; see the notes after them.", "structure": {"cell": {"a": 4.103, "b": 13.122, "c": 7.08}, "sites": [["Ag", "2a", 0, 0, 0], ["Ag", "2b", 0, 0.5, 0.2038], ["Au", "2a", 0, 0, 0.396], ["Au", "4d", 0, 0.1577, 0.7014], ["Au", "4d", 0, 0.3458, 0.4864], ["Au", "4d", 0, 0.3506, 0.9098], ["Al", "4d", 0, 0.1978, 0.2009]], "relaxed_in": "r²SCAN", "starting_structure": "a calculated one from the Alexandria database"}, "values": {"filled_shells": {"Ag 4d": {"electrons_per_atom": 9.9, "centre_eV": -4.65, "lower_mark_eV": -6.3, "upper_mark_eV": -3.1}, "Au 5d": {"electrons_per_atom": 9.7, "centre_eV": -4.89, "lower_mark_eV": -6.7, "upper_mark_eV": -3.0}, "Al 3p": {"electrons_per_atom": 2.5, "centre_eV": -4.44, "lower_mark_eV": -7.8, "upper_mark_eV": -0.7}}, "states_at_the_fermi_level_per_eV_per_atom": 0.26, "mean_states_per_eV_per_atom_in_ranges_from_the_fermi_level": {"−1.5 to 0 eV": 0.28, "−0.3 to 0 eV": 0.26, "0 to 0.3 eV": 0.27, "0 to 1.5 eV": 0.26}, "shares_at_the_fermi_level_percent": {"Al 3p": 25, "Au 5d": 19, "Ag 4d": 3, "the rest": 54}, "states_at_the_fermi_level_per_eV_per_atom_of_its_element": {"Ag 4d": 0.042, "Au 5d": 0.077, "Al 3p": 0.36}}, "ground_state": {"method": "r²SCAN", "program": "our DFT code", "energy_above_hull_meV_per_atom": 37, "magnetic_order": "none"}, "notes_on_the_results": {"notes": ["Within 1.5 eV of the Fermi level the density of states, per eV and atom and averaged over about 0.1 eV, is highest (0.32) at −1.40 eV. Within 1.5 eV of the Fermi level it is lowest (0.23) at +1.15 eV.", "The rest of the states lies in shells that aren't named, such as most elements' outer s, or in no orbital, as between the atoms. At the Fermi level it is so large that the named shells are a poor description. Most metals' empty p shells aren't projected on, so their neighbours' counts and shares take in part of that weight."]}, "run_times": {"this_property": ["Our DFT code, r²SCAN single point with density of states (11 atoms, 9×9×9 k-mesh, 17×17×17 k-mesh for the density of states): 2.2 min on 16 vCPUs (AMD EPYC)."]}}